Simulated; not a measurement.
{"formula": "HfSnSi2O7", "space_group": "C2", "property": "band gap", "method": {"name": "HSE06, without phonons or spin–orbit coupling, but for the values that name the coupling", "program": "dft"}, "notes": ["The change that spin–orbit coupling makes to the gap is from HSE06 made self-consistent with it.", "Coordinates of k are in the reciprocal axes of the conventional cell."], "values": {"band_gap_eV": 4.16, "gap_type": "direct", "valence_top_at": "zone-boundary point k = (0, 0, 0.5)", "conduction_bottom_at": "zone-boundary point k = (0, 0, 0.5)", "least_direct_gap_eV": 4.16, "band_gap_with_spin_orbit_eV": 4.13, "least_direct_gap_with_spin_orbit_eV": 4.13}, "structure": {"cell": {"a": 7.013, "b": 8.667, "c": 4.661, "beta": 100.49}, "sites": [["Hf", "2a", 0, 0, 0], ["Sn", "2a", 0, 0.3931, 0], ["Si", "4c", 0.2111, 0.6812, 0.428], ["O", "2b", 0, 0.6268, 0.5], ["O", "4c", 0.1373, 0.1926, 0.2632], ["O", "4c", 0.1808, 0.8404, 0.2381], ["O", "4c", 0.2081, 0.0447, 0.7575]], "relaxed_in": "r²SCAN", "starting_structure": "a calculated one from the Open Quantum Materials Database"}, "ground_state": {"method": "r²SCAN", "program": "dft", "energy_above_hull_meV_per_atom": 97, "band_gap_eV": 3.43, "band_gap_with_spin_orbit_eV": 3.39, "magnetic_order": "none"}, "notes_on_the_results": {"on_the_method": {"known_error": "In our tests on crystals other than halides to which it gave 4 to 6 eV, HSE06 missed 14 measured band gaps by 0.4 eV on average, nearly always too narrow, and 28 edges of absorption by as much, either way."}}, "run_times": {"this_property": ["HSE06 single point with band energies, 2 runs (11 atoms): 15 s (24 k-points, bands at 1 k-point) and 18 s (36 k-points, bands at 3 k-points) on 16 vCPUs (AMD EPYC).", "HSE06+SOC single point with band energies (11 atoms, 24 k-points, bands at 1 k-point): 76 s on 16 vCPUs (AMD EPYC).", "Together these used 29 vCPU-minutes."]}}